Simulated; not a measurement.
{"formula": "C16H18Se2", "space_group": "P-1", "property": "orbital make-up of the electronic states", "method": {"name": "r²SCAN+rVV10, with Löwdin's projections of the states", "program": "our DFT code", "known_error": "In our tests on 61 crystals, our DFT code and VASP agreed within 0.05 eV on a centre and 1 point on a share nine times in ten, but another choice of orbitals often changes a share by 10 to 60% of itself, and typically moves a centre by 0.1 eV, or by 0.3 for an early metal's d and 0.7 for a metal's p."}, "notes": ["Our DFT code projects the states on free atoms' orbitals, made orthogonal by Löwdin's method, and our own script averages over energy, so counts and shares are approximate.", "A shell's centre is the mean energy of the middle 80% of its filled states, over all its element's atoms, and its marks are the means around their 10% and 90% points. Its count includes its share of the bonds, so a formally empty shell has one too.", "Energies are from the valence-band top, and states are counted down to −12 eV, or −17 for C 2p and Se 4p. A shell may have gaps between its marks, so its centre is a mean and needn't be a level. Weight in a distant band can pull a mark far out, and the centre too.", "The shares of the highest filled and the lowest empty state are means over any states that are degenerate with them. Those within 0.3 eV can differ, since a flatter band nearby can outweigh that state.", "The rest of the states lies in shells that aren't named, such as most elements' outer s, or in no orbital, as between the atoms.", "These states are calculated without spin–orbit coupling, which would split Se 4p.", "The remaining notes are on the crystal's structure and ground state.", "In a crystal of molecules, the gap in r²SCAN+rVV10 was typically 35 to 45% narrower than by G₀W₀ in our tests."], "structure": {"cell": {"a": 8.173, "b": 8.717, "c": 10.582, "alpha": 83.42, "beta": 68.7, "gamma": 83.21}, "sites": [["C", "2i", 0.0261, 0.274, 0.4324], ["C", "2i", 0.0091, 0.5864, 0.6378], ["C", "2i", 0.0819, 0.772, 0.8969], ["C", "2i", 0.1225, 0.4677, 0.244], ["C", "2i", 0.1109, 0.7874, 0.44], ["C", "2i", 0.1926, 0.1951, 0.3822], ["C", "2i", 0.1827, 0.4957, 0.5899], ["C", "2i", 0.1945, 0.9037, 0.8589], ["C", "2i", 0.2154, 0.8833, 0.0936], ["C", "2i", 0.2426, 0.9744, 0.7263], ["C", "2i", 0.2555, 0.9588, 0.9525], ["C", "2i", 0.2876, 0.3876, 0.1951], ["C", "2i", 0.3231, 0.2504, 0.2648], ["C", "2i", 0.3499, 0.0968, 0.6852], ["C", "2i", 0.3582, 0.0849, 0.911], ["C", "2i", 0.4069, 0.1531, 0.7786], ["H", "2i", -0.0028, 0.7631, 1.0038], ["H", "2i", 0.0006, 0.7744, 0.8347], ["H", "2i", 0.0751, 0.8682, 0.145], ["H", "2i", 0.061, 0.8952, 0.3985], ["H", "2i", 0.0934, 0.575, 0.1905], ["H", "2i", 0.175, 0.3757, 0.6321], ["H", "2i", 0.1526, 0.7043, 0.362], ["H", "2i", 0.2213, 0.0886, 0.437], ["H", "2i", 0.194, 0.9314, 0.6554], ["H", "2i", 0.2435, 0.4984, 0.4793], ["H", "2i", 0.23, 0.8085, 0.4576], ["H", "2i", 0.256, 0.9519, 0.1554], ["H", "2i", 0.2859, 0.7679, 0.0916], ["H", "2i", 0.3879, 0.1486, 0.5814], ["H", "2i", 0.3884, 0.4324, 0.1038], ["H", "2i", 0.4008, 0.1297, 0.9845], ["H", "2i", 0.4518, 0.1871, 0.2291], ["H", "2i", 0.4876, 0.2505, 0.7487], ["Se", "2i", 0.2208, 0.5649, 0.8765], ["Se", "2i", 0.365, 0.5786, 0.6427]], "relaxed_in": "r²SCAN+rVV10", "starting_structure": "a measured one from the Crystallography Open Database"}, "values": {"filled_shells": {"C 2p": {"electrons_per_atom": 3.1, "centre_eV": null, "lower_mark_eV": null, "upper_mark_eV": -1.4}, "H 1s": {"electrons_per_atom": 0.7, "centre_eV": -5.51, "lower_mark_eV": -9.5, "upper_mark_eV": -3.0}, "Se 4p": {"electrons_per_atom": 4.1, "centre_eV": -2.13, "lower_mark_eV": -6.6, "upper_mark_eV": -0.2}}, "shares_within_0.3_eV_of_the_valence_band_top_percent": {"Se 4p": 73, "C 2p": 22, "H 1s": 2, "the rest": 3}, "shares_within_0.3_eV_of_the_conduction_band_bottom_percent": {"Se 4p": 75, "C 2p": 9, "H 1s": 2, "the rest": 14}, "shares_of_the_highest_filled_state_percent": {"Se 4p": 74, "C 2p": 21, "H 1s": 2, "the rest": 3}, "shares_of_the_lowest_empty_state_percent": {"Se 4p": 70, "C 2p": 14, "H 1s": 3, "the rest": 14}}, "ground_state": {"method": "r²SCAN+rVV10", "program": "our DFT code", "energy_above_hull_meV_per_atom": 114, "magnetic_order": "none"}, "notes_on_the_results": {"notes": ["Part of C 2p lies far down, among the s bands, which pull its lower mark down to −11.1 eV, and can pull its centre too, which comes out at −5.19 eV, so neither is given as a value.", "The remaining notes are on the crystal's structure and ground state.", "Its volume ends 8% smaller than in the measured structure from which it began. The calculation leaves out thermal and zero-point expansion."]}, "run_times": {"this_property": ["Our DFT code, r²SCAN+rVV10 single point with density of states (72 atoms, 36 k-points, 336-point k-mesh for the density of states): 2.8 min on 16 vCPUs (Intel Xeon)."]}}